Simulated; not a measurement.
{"formula": "CuZnGe2O6", "space_group": "C2/c", "property": "magnetic ordering temperature, exchange couplings and magnons", "method": {"name": "r²SCAN+U (U = 3 eV on Cu) fit to collinear orders' energies, with a classical Monte Carlo", "program": "The DFT code and UppASD 6.0.2", "known_error": "Our tests had too few crystals with such spins to give its error."}, "notes": ["These values belong to the calculated collinear order, which may well not be the real one, and another order would have others.", "The couplings are from the energies of collinear orders, with the relaxed crystal held. 16 runs were made, in cells of up to 40 atoms. The k-meshes have 24 to 48 points.", "Without a U, this fit gave KCuF₃ five times its measured temperature, so with spins on Cu its temperatures may be far too high.", "The model leaves out anisotropy, which can hold a collinear order against a small gain.", "The Curie–Weiss temperature is much rougher than an ordering temperature, and can have the wrong sign where couplings compete.", "A coupling's neighbours are the number of such pairs that an atom of its first site has, on average.", "With the same couplings, quantum spins S would have mean-field and Curie–Weiss temperatures (S + 1)/S times as large as these classical ones.", "With a U the couplings and magnons may still be too strong. Classical spins order too low, which can hide that in the temperature.", "The remaining notes are on the crystal's structure and ground state.", "In our tests on ten oxides and oxychlorides of divalent Cu, the gap in r²SCAN with a U missed measured ones by 0.4 eV on average, and was from 1.0 too narrow to 0.4 too wide.", "r²SCAN+U can choose the wrong magnetic order, or give one to a crystal that really has none."], "caution": "Some of these results are doubtful; see the notes after them.", "structure": {"cell": {"a": 9.786, "b": 9.078, "c": 5.162, "beta": 103.98}, "sites": [["Cu", "4e", 0, 0.2671, 0.25], ["Zn", "4e", 0, 0.907, 0.25], ["Ge", "8f", 0.1991, 0.4072, 0.7728], ["O", "8f", 0.1173, 0.0896, 0.1344], ["O", "8f", 0.1157, 0.2548, 0.6058], ["O", "8f", 0.14, 0.4338, 1.0715]], "relaxed_in": "r²SCAN+U (U = 3 eV on Cu)", "starting_structure": "a calculated one from the Alexandria database"}, "values": {"neel_temperature_K": null, "mean_field_temperature_K": null, "curie_weiss_temperature_K": -3.1, "model_keeps_the_order": false, "magnon_bandwidth_meV": null, "mean_spins_with_what_they_induce_μB": {"Cu": 1.0}, "chief_couplings": [{"pair": "Cu–Cu", "distance_Å": 4.96, "neighbours": 2, "spins": "opposed", "J_meV": 0.11}, {"pair": "Cu–Cu", "distance_Å": 4.96, "neighbours": 2, "spins": "opposed", "J_meV": -0.07}, {"pair": "Cu–Cu", "distance_Å": 5.16, "neighbours": 2, "spins": "parallel", "J_meV": 0.08}, {"pair": "Cu–Cu", "distance_Å": 5.49, "neighbours": 2, "spins": "opposed", "J_meV": 0.03}, {"pair": "Cu–Cu", "distance_Å": 6.07, "neighbours": 2, "spins": "opposed", "J_meV": -0.5}, {"pair": "Cu–Cu", "distance_Å": 6.67, "neighbours": 4, "spins": "parallel", "J_meV": 0.02}, {"pair": "Cu–Cu", "distance_Å": 7.68, "neighbours": 4, "spins": "parallel", "J_meV": -0.04}]}, "ground_state": {"method": "r²SCAN+U", "program": "dft", "energy_above_hull_meV_per_atom": 39, "magnetic_order": "antiferromagnetic"}, "notes_on_the_results": {"notes": ["They are fitted to E = −Σ J e·e over pairs of unit vectors, so a positive J favours parallel spins. There are 7 couplings, out to 7.7 Å, which take in those of longer bonds. The fit misses the energies by 0.00 meV per spin, where those energies span 1.2 meV per spin. One of the orders lies 0.06 meV per spin below the calculated order.", "All of one atom's couplings add up to: Cu +0.94 meV. In such a sum each counts as positive where it favours this order. In the model, parallel spins lie 0.87 meV per spin above this order, with the structure held.", "Cooled in UppASD, the model ends in a spiral or canted state, 0.17 meV per spin below this order. That gain is 26.3% of the cooled state's energy. In that state the Cu–Cu pairs at 4.96 Å that are opposed in this order have a mean cosine of −0.07, and the Cu–Cu pairs at 7.68 Å that are parallel in this order have a mean cosine of −0.99.", "In a classical Monte Carlo (UppASD) the cooled state orders at 2.7 K, against 4.9 K in mean field. Since that state isn't the collinear order that was calculated, neither of its temperatures is given as a value.", "The remaining notes are on the crystal's structure and ground state.", "The crystal's relaxation moved far from the starting structure."]}, "run_times": {"this_property": ["r²SCAN+U single point, 2 runs (20 atoms, 48 k-points, spin-polarised): 26 to 38 s each on 4 vCPUs (AMD EPYC).", "r²SCAN+U single point, 14 runs (40 atoms, spin-polarised): from 12 s (24 k-points) to 32 s (30 k-points) on 16 vCPUs (AMD EPYC), summing to 4.1 min.", "UppASD, classical Heisenberg Monte Carlo temperature scan with the model's ground state (2 spins and 18 couplings per cell, supercells of some thousands of spins): 39 s on 16 vCPUs (AMD EPYC).", "Together these used 80 vCPU-minutes."]}}